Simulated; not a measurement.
{"formula": "LiTiO2", "space_group": "P-1", "property": "band gap", "method": {"name": "HSE06, without phonons or spin–orbit coupling", "program": "dft", "known_error": "In our tests on seven magnetic oxides of Ti or V, HSE06's gap was 0.9 to 2.2 eV wider than the measured one."}, "notes": ["The least direct gap is taken within one spin.", "HSE06's band edges were sought on its k-mesh, at points where the ground state's bands lie at or near their edges, and where its own levels pointed to a narrower gap. So a place that symmetry doesn't fix is usually taken from those bands, and is only rough.", "HSE06 can hold up moments and open a false gap in a compound that is really a metal, as many with one d electron or a mixed valence are.", "Coordinates of k are in the reciprocal axes of the conventional cell.", "The remaining notes are on the crystal's structure and ground state.", "r²SCAN+U can choose the wrong magnetic order, or give one to a crystal that really has none.", "A U can give moments to a compound with one d electron that really has none, as it does the metal SrVO₃, and VO₂, whose ions really pair.", "With a U, an order of the d orbitals can distort a crystal far more than it really does."], "caution": "The crystal's structure or ground state is in some doubt; see the notes after the results.", "structure": {"cell": {"a": 5.967, "b": 5.972, "c": 5.989, "alpha": 90.05, "beta": 119.78, "gamma": 119.75}, "sites": [["Li", "1a", 0, 0, 0], ["Li", "1b", 0, 0, 0.5], ["Li", "1d", 0.5, 0, 0], ["Li", "1e", 0.5, 0.5, 0], ["Ti", "1c", 0, 0.5, 0], ["Ti", "1f", 0.5, 0, 0.5], ["Ti", "1g", 0, 0.5, 0.5], ["Ti", "1h", 0.5, 0.5, 0.5], ["O", "2i", 0.0051, 0.2691, 0.2418], ["O", "2i", 0.0093, 0.7362, 0.265], ["O", "2i", 0.494, 0.7564, 0.2624], ["O", "2i", 0.4946, 0.7386, 0.7313]], "relaxed_in": "r²SCAN+U (U = 1.4 eV on Ti)", "starting_structure": "a calculated one from the Materials Project"}, "values": {"band_gap_eV": 1.36, "gap_type": "between opposite spins", "valence_top_at": "near k = (0.13, 0.3, −0.56)", "conduction_bottom_at": "Γ", "least_direct_gap_eV": 1.65, "least_direct_gap_at": "Γ", "sizes_of_the_largest_moments_within_atomic_spheres_μB": {"Ti": 0.7}}, "ground_state": {"method": "r²SCAN+U", "program": "dft", "energy_above_hull_meV_per_atom": 23, "band_gap_eV": 0.64, "magnetic_order": "ferrimagnetic"}, "notes_on_the_results": {"notes": ["The valence top is in the majority spin, and the conduction bottom in the other.", "The remaining notes are on the crystal's structure and ground state.", "The crystal's structure is within 0.1 Å of space group I4_1/a.", "The crystal's relaxation began in space group Fd-3m with 16 atoms in the primitive cell, and didn't keep that symmetry.", "The crystal lies 23 meV per atom above another structure of this formula, one from the Materials Project in space group C2/c.", "Against the structure on which the magnetic orders were first compared, the lowest one's relaxation strains the crystal by up to 1.2% and shifts atoms by up to 0.08 Å."]}, "run_times": {"this_property": ["HSE06 single point with band energies (16 atoms, 60 k-points, bands at 7 k-points, spin-polarised): 66 s on 16 vCPUs (AMD EPYC)."]}}